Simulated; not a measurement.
{"formula": "Zr3Zn4", "space_group": "I4/mmm", "property": "optical response and colour of a metal", "method": {"name": "r²SCAN", "program": "dft", "known_error": "In our tests on 21 metals, its reflectance near 633 nm missed the measured one by 4 percentage points in the median, but by 19 to 28 in copper, TiN and AuAl₂, and in an earlier test by 38 in VN."}, "notes": ["The spectrum is that of independent particles, without local fields or spin–orbit coupling. The free electrons' damping isn't calculated, but taken as 0.1 eV. The transitions between bands are smeared by 0.1 eV, and their lifetimes, which would smooth peaks and dips, are left out.", "A reflectance is a flat surface's at normal incidence, and the colour is that of its mirror reflection in daylight. They and ε are means over polarisations. The film is free-standing and has that mean ε, and the sunlight is AM1.5G. The sphere is far smaller than the wavelength, and a value for a range is a mean over photon energy. The dip is the lowest clear local minimum from 390 to 750 nm, and its place is only rough.", "The lowest plasmon is taken as the first energy at which ε₁ rises through zero with an ε₂ under 2, or under 5 if that zero is sharp. The strongest peak of energy loss can lie far higher. Over 8 eV ε₁ often grazes zero, so the plasmon can be many eV wide, and another zero could have counted. Its energy hasn't been tested against measurement."], "values": {"unscreened_plasma_energy_of_free_electrons_eV": 4.32, "least_unscreened_plasma_energy_over_polarisations_eV": 2.65, "polarisation_of_plasmon_and_onset": "across c", "lowest_plasmon_eV": 15.38, "interband_onset_eV": null, "reflectance_percent": {"450 nm": 50, "550 nm": 52, "633 nm": 53, "650 nm": 54}, "permittivity_at_633_nm": {"ε1": -0.08, "ε2": 19}, "dip_in_reflectance": {"wavelength_nm": 410, "reflectance_percent": 48}, "interband_ε2": {"0.5 eV": 64, "0.75 eV": 52, "1 eV": 39, "1.25 eV": 32, "1.5 eV": 24, "2 eV": 19, "3 eV": 17, "5 eV": 9.0}, "plasmonic_quality_−ε1/ε2_at_633_nm": 0.0, "colour_CIELAB": {"L*": 77, "a*": -1, "b*": 1, "C*": 2}, "sunlight_absorbed_by_an_opaque_piece_percent": 40, "daylight_through_a_10_nm_film_percent": 23, "width_of_hyperbolic_range_eV": 0.0, "absorption_of_a_small_sphere_in_water_um2_per_um3": {"400 to 700 nm": 14, "700 to 1350 nm": 5.2}, "mean_interband_ε2_from_800_to_2500_nm": 42}, "structure": {"cell": {"a": 3.051, "c": 26.763}, "sites": [["Zr", "2a", 0, 0, 0], ["Zr", "4e", 0, 0, 0.2939], ["Zn", "4e", 0, 0, 0.1289], ["Zn", "4e", 0, 0, 0.4264]], "relaxed_in": "r²SCAN", "starting_structure": "a calculated one from the Alexandria database"}, "ground_state": {"method": "r²SCAN", "program": "dft", "energy_above_hull_meV_per_atom": 133, "magnetic_order": "none"}, "notes_on_the_results": {"notes": ["The free electrons' plasma energy is 4.32 eV (5.0 across c and 2.6 along c). The plasmon is given for light polarised across c, where the crystal conducts best. That polarisation's ε₁ first rises through zero at 1.91 eV, but with an ε₂ of 19 that is too damped to count as a plasmon. The lowest zero that is sharp, or has little loss, is the plasmon at 15.38 eV.", "For light polarised across c, the ε₂ of the transitions between bands is already over 1 at 0.3 eV, the lowest energy that is looked at, so no onset is given. A clear window, in which it stays under 1 just above the plasmon, is looked for only where the plasmon lies under 5 eV.", "At 633 nm, by axis, ε is 0.44 + 18i across c and −1.1 + 20i along c. Depending on the polarisation, it reflects 52% across c and 55% along c, a contrast of 3 points.", "The absorption of a small sphere of it in water has no strong, clear peak between 0.5 and 5 eV, but rises to 53 μm² per μm³ by 5 eV. The sphere's plasmon needs ε₁ near −3.5 and a small ε₂.", "From 1.92 eV to 2.96 eV, ε₁ is negative for one polarisation and positive for another, and that is the widest of several such stretches. But to count as hyperbolic it has to be larger in size than ε₂ in both, and no such range is 0.05 eV wide. Within that stretch it comes nearest at 2.44 eV, where ε is 3.7 + 19i across c and −7.8 + 20i along c."]}, "run_times": {"this_property": ["r²SCAN single point with independent-particle optics (7 atoms, 484 k-points, 242-point k-mesh for the optics, 97 bands, k·p interpolation between the k-points): 1.7 min on 4 vCPUs (Intel Xeon)."]}}